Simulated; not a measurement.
{"formula": "C16H15BrN2O2", "space_group": "P2_1", "property": "Bader charges", "method": {"name": "r²SCAN+rVV10, with Bader's analysis of the density", "program": "our DFT code", "known_error": "In our tests on over 100 crystals, our DFT code's and VASP's mean charges of an element differed by 0.01 e in the median, and by about 0.3 e at most, in perchlorates, where our DFT code's match a calculation with all the electrons."}, "notes": ["Sites are numbered by element in the order of the structure's list, and are given only where an element's atoms differ by 0.05 e or more.", "A Bader charge is not an oxidation state: in a salt it's usually smaller, and in an alloy it also counts how the atoms share the space.", "Our own script averages the atoms' charges, and gives any maximum of the density on a bond between two like atoms of a non-metal or metalloid to those atoms.", "The remaining notes are on the crystal's structure and ground state.", "In a crystal of molecules, the gap in r²SCAN+rVV10 was typically 35 to 45% narrower than by G₀W₀ in our tests."], "values": {"mean_charges_e": {"C": 0.16, "H": 0.1, "O": -0.98, "N": -0.99, "Br": -0.08}, "charges_of_unlike_sites_e": {"C1": 0.45, "C2": -0.02, "C3": -0.02, "C4": 0.0, "C5": 0.62, "C6": 0.4, "C7": -0.01, "C8": -0.02, "C9": 0.67, "C10": 0.03, "C11": 0.68, "C12": -0.04, "C13": -0.04, "C14": 0.03, "C15": -0.12, "C16": -0.02, "H1": 0.04, "H2": 0.09, "H3": 0.09, "H4": 0.1, "H5": 0.63, "H6": 0.06, "H7": 0.05, "H8": 0.06, "H9": 0.07, "H10": 0.07, "H11": 0.04, "H12": 0.02, "H13": 0.04, "H14": 0.08, "H15": 0.02, "O1": -1.21, "O2": -0.76, "N1": -0.65, "N2": -1.33}, "mean_basin_volumes_Å3": {"C": 9.8, "H": 5.9, "O": 14.7, "N": 14.6, "Br": 33.9}}, "structure": {"cell": {"a": 10.739, "b": 3.835, "c": 16.462, "beta": 92.99}, "sites": [["C", "2a", 0.1191, 0, 0.2733], ["C", "2a", 0.1124, 0.9362, 0.8992], ["C", "2a", 0.1317, 0.8862, 0.9819], ["C", "2a", 0.1478, 0.1836, 0.5128], ["C", "2a", 0.159, 0.0939, 0.595], ["C", "2a", 0.2082, 0.864, 0.8471], ["C", "2a", 0.2442, 0.7496, 0.0154], ["C", "2a", 0.2455, 0.3493, 0.4774], ["C", "2a", 0.2652, 0.7098, 0.1039], ["C", "2a", 0.2707, 0.1683, 0.6423], ["C", "2a", 0.2813, 0.0777, 0.7269], ["C", "2a", 0.3195, 0.7194, 0.8793], ["C", "2a", 0.3368, 0.6607, 0.9623], ["C", "2a", 0.3565, 0.427, 0.5218], ["C", "2a", 0.3672, 0.3359, 0.6027], ["C", "2a", 0.3777, 0.5208, 0.138], ["H", "2a", 0.0268, 0.9063, 0.2525], ["H", "2a", 0.0249, 0.0428, 0.8743], ["H", "2a", 0.0594, 0.9545, 0.0224], ["H", "2a", 0.0619, 0.1254, 0.4781], ["H", "2a", 0.0887, 0.9064, 0.6886], ["H", "2a", 0.1254, 0.2814, 0.2644], ["H", "2a", 0.1368, 0.9338, 0.3372], ["H", "2a", 0.2364, 0.423, 0.4138], ["H", "2a", 0.37, 0.1334, 0.7597], ["H", "2a", 0.3632, 0.4259, 0.1991], ["H", "2a", 0.3919, 0.6508, 0.8387], ["H", "2a", 0.4002, 0.3029, 0.099], ["H", "2a", 0.4239, 0.5458, 0.9855], ["H", "2a", 0.4316, 0.5596, 0.4932], ["H", "2a", 0.4586, 0.6953, 0.1416], ["O", "2a", 0.0635, 0.9381, 0.6289], ["O", "2a", 0.2139, 0.827, 0.2307], ["N", "2a", 0.1853, 0.862, 0.1476], ["N", "2a", 0.1898, 0.9439, 0.7644], ["Br", "2a", 0.4804, 0.9484, 0.3381]], "relaxed_in": "r²SCAN+rVV10", "starting_structure": "a measured one from the Crystallography Open Database"}, "ground_state": {"method": "r²SCAN+rVV10", "program": "our DFT code", "energy_above_hull_meV_per_atom": 285, "magnetic_order": "none"}, "notes_on_the_results": {"notes": ["The remaining notes are on the crystal's structure and ground state.", "Its volume ends 5% smaller than in the measured structure from which it began. The calculation leaves out thermal and zero-point expansion."]}, "run_times": {"this_property": ["Our DFT code, r²SCAN+rVV10 single point with Bader charges (72 atoms, 60 k-points): 62 s on 16 vCPUs (Intel Xeon)."]}}